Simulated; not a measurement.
{"formula": "TiAl3", "space_group": "I4/mmm", "property": "core-level shift in X-ray photoemission", "of": {"line": "Al 2p", "reference": "aluminium, in space group 225"}, "method": {"name": "r²SCAN without spin–orbit coupling, with a core electron lifted to the Fermi level on one atom in a supercell of 36 atoms, and the valence electrons relaxed (ΔSCF). Our own script subtracts the reference crystal's result", "program": "VASP 6.6.1", "known_error": "In our tests on 43 lines of metals it missed the measured shifts by 0.3 eV on average, and Pd's and Pt's in intermetallics were about 0.6 too high."}, "notes": ["The sites of Al are numbered as the structure lists them, and a value without a site is the mean over its atoms.", "A positive shift is a higher binding energy than the reference's. The initial-state part is from the level's depth in the ground state, and the screening part is positive where the hole is screened less well than in the reference. Satellites, vibrations and surfaces are left out.", "The level's depth is from the crystal's own cell, and the screening part from two runs of the supercell with the same settings, with the hole and without. There the hole's atom is a species of its own, and the others may have softer PAW files.", "The reference was calculated at its measured structure."], "caution": "The crystal's structure or ground state is in some doubt; see the notes after the results.", "values": {"binding_energy_from_the_fermi_level_eV": 71.96, "binding_energy_shift_eV": -0.74, "initial_state_part_eV": -0.94, "screening_part_eV": 0.2, "binding_energy_from_the_fermi_level_by_site_eV": {"Al1": 72.03, "Al2": 71.93}, "binding_energy_shift_by_site_eV": {"Al1": -0.67, "Al2": -0.77}, "initial_state_part_by_site_eV": {"Al1": -0.89, "Al2": -0.97}, "screening_part_by_site_eV": {"Al1": 0.22, "Al2": 0.2}, "counted_from": "the Fermi level", "reference_counted_from": "the Fermi level"}, "structure": {"cell": {"a": 3.824, "c": 8.562}, "sites": [["Ti", "2a", 0, 0, 0], ["Al", "2b", 0, 0, 0.5], ["Al", "4d", 0, 0.5, 0.25]], "relaxed_in": "r²SCAN", "starting_structure": "a calculated one from the Materials Project"}, "ground_state": {"method": "r²SCAN", "program": "our DFT code", "energy_above_hull_meV_per_atom": 9, "magnetic_order": "none"}, "notes_on_the_results": {"notes": ["The remaining notes are on the crystal's structure and ground state.", "The crystal lies 9 meV per atom above another structure of this formula, in space group I4/mmm too but with its atoms arranged differently."]}, "run_times": {"this_property": ["VASP, r²SCAN ground state with its core levels, 2 runs: 12 s (1 atom, 23×23×23 k-mesh) and 51 s (4 atoms, 3,456 k-points) on 16 vCPUs (AMD EPYC).", "VASP, r²SCAN ΔSCF core-level binding energy from a ground state and a core-hole run, 3 runs: from 77 s (27 atoms, 4×4×4 k-mesh) to 2.7 min (36 atoms, 45 k-points) on 16 vCPUs, summing to 6.5 min.", "Together these used 2.0 vCPU-hours.", "Its runs, timed or not, include those on its reference."]}}